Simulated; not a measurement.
{"title": "Selective deposition: the packing of a layer of SiMe₃(NMe₂) [(dimethylamino)trimethylsilane] on bare WC(0001), ending in W", "series": [{"series": "Selective deposition: a layer of SiMe₃(NMe₂) [(dimethylamino)trimethylsilane] on each surface", "what_changes": "the surface"}, {"series": "Selective deposition: a layer of each inhibitor on bare WC(0001), ending in W", "what_changes": "the inhibitor"}], "layer": "a layer of SiC₄H₁₂N and CH₃ from SiMe₃(NMe₂), held by Si–W and N–W bonds", "equation": "SiMe₃(NMe₂) → SiC₄H₁₂N* + CH₃*", "notation": "A star marks what is bound to the surface. The bonds to the face that are named or listed are only those of each molecule's largest fragment.", "method": {"slab": "The slab was cut from the bulk crystal, with 7 atomic layers, and W outermost on both sides. The lowest 3 are held at the bulk's places. For this record DFT relaxed all but the 36 held atoms of the slab's 84 (W₄₈C₃₆), in a periodic cell of 10.07 by 10.07 Å at 120° (0.88 nm²) that is 27.5 Å high.", "dft": "Plane-wave PAW DFT, with a cutoff of 510 eV (around which the plane waves fade out), a 2×2 mesh of k-points shifted from Γ by 0.5 and 0.5 of a step, Gaussian smearing of 0.2 eV and a dipole correction. Each gas is one molecule in a box, at the same cutoff. Structures were converged on r²SCAN+rVV10's own forces, nearly always to 0.04 eV/Å, and to 0.1 unless a doubt says otherwise, by our optimiser, in which a learned potential only chooses the next point. Each energy is then a single point with a search for lower electronic states, magnetic ones included. The values in optB88-vdW, rev-vdW-DF2 and RPBE are such single points on r²SCAN+rVV10's structures, and not those methods' own minima or saddles. RPBE has no dispersion term, so can put a state that dispersion binds, as it does a large adsorbed molecule, far too high.", "form": "Its form is the product of a first reaction on the clean face: a reaction in which its Si–C bond parts.", "search": "Molecules were added one at a time, from 213 starts in all, which the potential PET-MAD (PET-MAD-S 1.6, learned from r²SCAN without spin), with D3(BJ) added, relaxed and ranked. The molecules could change their sites, and evenly spaced starts were tried too. The best were also annealed from 450 K with a second learned potential. At each listed coverage DFT took a few steps from the best few of each search, and relaxed the lowest. A lower packing may exist."}, "known_errors": ["This method's transition states missed our check against measurements: r²SCAN+rVV10 put 18 of 19, mostly of small molecules on silicon and metals, lower against the gas than experiments do, and was off by 0.38 eV on average (76% of their mean size, or 3.7 decades in a rate at 250 °C), and rev-vdW-DF2 by 0.30 eV (59%). A second check judged r²SCAN+rVV10's mean errors by pass marks that we fixed beforehand. Its measurements are mostly of small molecules, and its desorptions mostly of weakly bound ones, near 200 K. The 55 free-energy barriers to desorption from metals were 22% off, mostly too high, which passes, but is no better than guessing one value for all (rev-vdW-DF2 was 30% off, mostly too low, and misses). Without Au and Ag r²SCAN+rVV10's error is 32%, which would miss. The 31 on bare oxides and graphite were 18% off, which passes (rev-vdW-DF2 was 29% off, and misses). The 20 prefactors of desorption were 1.5 decades off, mostly too high, which only just passes, but is no better than guessing one value for all. The 16 free-energy barriers to a first reaction on metals were 26% off, mostly too low, which misses (rev-vdW-DF2 was 26% off, mostly too low, and misses). The 14 free-energy barriers to a layer's decomposition on metals were 51% off, mostly too high, which misses, and is no better than guessing one value for all (rev-vdW-DF2 was 50% off, and misses). The worst was four times too high, in a perfect layer that left its fragments no free site, and 3 more layers gave no value. The 10 chances that a precursor reacts at a collision were 4.2 decades off, too high in 8, which misses, and is no better than guessing one value for all (rev-vdW-DF2 was 4.0 decades off, too high in 8, and misses). About half of those references are our estimates from the dose that saturates a face, whereas the calculation is for its best site. The 12 chances that H₂ or CH₄ reacts at a collision with a metal were 1.6 decades off, too high in 12, which passes (rev-vdW-DF2 was 1.0 decades off, too high in 10, and passes). The 43 full layers' densities were 27% off, which misses. On metals the outcome was right for 42 of 43 molecules that react on heating, and 18 of 27 that leave whole, which misses. Another 5 of its slowest cases hadn't ended. No rate was checked for a precursor of Mo, Ru or Hf, on a native oxide, or for any precursor on a layer.", "Of 30 random early layers that were searched again, twice as hard and from another seed, 28 (nine on conductors) were compared in r²SCAN+rVV10, as the other two had since been given another form. The full layer's count changed in 10 (36%), by one molecule in seven and by two in three, so its density is rough. At the same coverage the mean energy of adding moved by 0.05 eV on average (4% of its mean size), either way. The first molecule's moved by over 0.1 eV in five, and by 0.69 eV (32%) at most.", "Every molecule takes one form, that of the first on the clean face, and counts only if it lies about as close to the face as that. Later reactions, such as further bonds to the face or cross-links, are left out, as are the barriers to adding each molecule. The cell holds a whole number of molecules, so the density comes in steps of 1.14 per nm². A real layer has disorder and gaps that so small a cell can't show.", "Energies are electronic ones, extrapolated to no smearing, with no zero-point, thermal or entropy terms and no spin–orbit coupling. They hold for this slab and coverage, and the slab's size wasn't varied for this case.", "These are calculated steps on ideal slabs, and no forecast of whether or where a film grows, even where the methods agree. A rule that we built on such steps called 22 of 50 published cases of selective deposition rightly (44%), where always saying “no selectivity” gets 25."], "doubts": ["Some of these results are doubtful; see the notes after them."], "coverages": {"about": "An energy of adding is the equation's, for each molecule that was added since the row before, and is negative where that is favourable. Heights are those of each molecule's top atom above the clean face's four highest heavy atoms. The hidden share and the widest opening (a circle's diameter) are of the molecules' van der Waals spheres, seen from straight above. The spacing is the mean distance to the nearest molecule's foot. Charges are Bader's, for each molecule's largest fragment. All but the energies are r²SCAN+rVV10's.", "in_order": [{"molecules": 0, "per_nm2": 0.0, "dipole_e_Å": -0.01, "work_function_eV": 5.14}, {"molecules": 1, "per_nm2": 1.1, "is": "the full layer", "energy_of_adding_eV": {"r²SCAN+rVV10": -3.64, "rev-vdW-DF2": -3.17, "optB88-vdW": -2.98, "RPBE": -1.02}, "bonds_to_the_face": {"Si–W": {"for_each_molecule": 3.0, "mean_Å": 2.68}, "N–W": {"for_each_molecule": 1.0, "mean_Å": 2.33}}, "heights_Å": [4.3], "spacing_Å": 10.1, "hidden_share": 0.6, "widest_opening_Å": 4.0, "charge_e": -0.44, "dipole_e_Å": 0.85, "work_function_eV": 3.35}, {"molecules": 2, "per_nm2": 2.3, "is": "one more than the full layer", "bonds_to_the_face": {"Si–W": {"for_each_molecule": 2.5, "mean_Å": 2.75}, "C–W": {"for_each_molecule": 1.5, "mean_Å": 2.6}, "N–W": {"for_each_molecule": 0.5, "mean_Å": 2.47}}, "heights_Å": [4.6, 5.7], "spacing_Å": 5.5, "hidden_share": 0.97, "widest_opening_Å": 0.9, "charge_e": -0.51, "dipole_e_Å": 0.89, "work_function_eV": 3.27}]}, "full_layer": {"criterion": "By our own criterion the layer is full once further molecules would each gain over 0.6 eV less than the first, on average. That is, roughly and within bounds of our own, how much more weakly a molecule could bind and still be taken up and stay at 200 °C.", "molecules": 1, "per_nm2": 1.1, "count_by_each_method_among_the_listed_coverages": {"r²SCAN+rVV10": 1, "rev-vdW-DF2": 1, "optB88-vdW": 1, "RPBE": 1}}, "values": [{"quantity": "the energy of adding the first molecule", "eV": {"r²SCAN+rVV10": -3.64, "rev-vdW-DF2": -3.17, "optB88-vdW": -2.98, "RPBE": -1.02}, "agreement": "The slab's 3 methods with dispersion agree on the sign, and span 0.66 eV, or 18% of r²SCAN+rVV10's value. RPBE, without dispersion, has the same sign as r²SCAN+rVV10."}], "notes": ["On a 3×3 mesh of k-points, r²SCAN+rVV10 moves the first molecule's energy by +0.08 eV (2%)."], "structure": {"about": "The full layer as r²SCAN+rVV10 relaxed it, in Å, without the hydrogens on carbon. The vacuum lies along +z.", "cell_in_the_plane": [[10.07, 0.0], [-5.04, 8.72]], "molecules": ["Si -4.04 4.30 16.58; C -2.56 4.33 17.77; C -5.05 2.84 17.23; C -6.23 5.70 17.64; N -4.97 5.83 16.89; C -4.20 6.92 17.49; C 6.70 -0.01 16.06"], "atoms_of_the_face_that_they_are_bonded_to": "W -2.48 4.36 14.46; W 2.52 7.25 14.46; W 5.00 -0.01 14.46; W 5.01 2.90 14.53; W 5.02 5.84 14.56; W 7.57 1.45 14.47"}, "notes_on_the_results": {"doubts": ["By r²SCAN+rVV10's rates SiMe₃(NMe₂) → SiC₅H₁₄N* + ½ H₂ (by scission of one of its C–H bonds) is likelier than this form, but didn't hold in the layer's calculation.", "By r²SCAN+rVV10 at 250 °C a lone molecule is about 10^4 times likelier to begin with another reaction (scission of one of its C–H bonds). So this form may be reached only by further steps, which weren't calculated."]}, "run_times": ["search for a layer's packing with the learned potential PET-MAD and D3(BJ), 8 runs (105 to 150 atoms): 154 to 544 s each on 32 vCPUs (AMD EPYC, Intel Xeon).", "r²SCAN+rVV10 relaxation, with the learned potential PET-MAD choosing the steps, 3 runs (84 atoms): 40 to 236 s each on 16 vCPUs (AMD EPYC, Intel Xeon).", "r²SCAN+rVV10 single point, with a search for lower electronic states, 13 runs (84 to 128 atoms): 271 to 1,616 s each on 16 vCPUs (AMD EPYC, Intel Xeon).", "anneals by molecular dynamics, and relaxations with a learned potential, and not DFT, 4 runs (105 to 128 atoms): 120 to 190 s each on one shared H100.", "r²SCAN+rVV10 start of a relaxation, with the learned potential PET-MAD choosing the steps, 16 runs (105 to 128 atoms): 61 to 428 s each on 16 vCPUs (AMD EPYC, Intel Xeon).", "r²SCAN+rVV10 relaxation of a molecule in the DFT code, with the learned potential PET-MAD choosing the steps, 2 runs (2 to 22 atoms): 13 to 45 s each on 8 vCPUs (AMD EPYC).", "r²SCAN+rVV10 single point of a molecule in the DFT code, with a search for lower electronic states, 2 runs (2 to 22 atoms): 14 to 36 s each on 8 vCPUs (AMD EPYC).", "rev-vdW-DF2 single point, with a search for lower electronic states, 4 runs (84 to 128 atoms): 133 to 511 s each on 16 vCPUs (AMD EPYC, Intel Xeon).", "optB88-vdW single point, with a search for lower electronic states, 4 runs (84 to 128 atoms): 213 to 524 s each on 16 vCPUs (AMD EPYC, Intel Xeon).", "RPBE single point, with a search for lower electronic states, 4 runs (84 to 128 atoms): 203 to 538 s each on 16 vCPUs (AMD EPYC, Intel Xeon).", "rev-vdW-DF2 single point of a molecule in the DFT code, with a search for lower electronic states (22 atoms): 46 s on 8 vCPUs (AMD EPYC).", "optB88-vdW single point of a molecule in the DFT code, with a search for lower electronic states (22 atoms): 47 s on 8 vCPUs (AMD EPYC).", "RPBE single point of a molecule in the DFT code, with a search for lower electronic states (22 atoms): 24 s on 8 vCPUs (AMD EPYC)."]}